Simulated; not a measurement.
{"series": "XPS lines: the O vacancy in a stack of amorphous SiO₂ on amorphous InGaZnO₄, by its depth at interface 1, amorphous InGaZnO₄ under amorphous SiO₂", "what_changes": "its depth. The atom with the hole differs too, as each member says", "about": "These values are gathered from the members' own records, and the series may have further members that aren't given here. A pair of members is compared in the methods that have both. The methods disagree on it if two put it in opposite orders, each by more than any stated margin, and it's otherwise too close to tell if one is within that margin. Signs are counted likewise. A percentage is null where the mean size is within the margin. Agreement between methods doesn't show that they're right.", "quantities": [{"quantity": "the change that the defect makes in an atom's O 1s binding energy, in eV, with the defect in charge +2", "methods_and_checks": ["XPS binding energies by ΔSCF in VASP 6.6.1, with plane waves to 420 eV and PAW potentials, in the screened hybrid HSE06, the meta-GGA r²SCAN and the GGA PBEsol, each self-consistent. A binding energy is the total energy with one core electron taken from one atom, less the ground state's, with the atoms held. The valence electrons relax about the hole. The hole is spherical and has no spin, and the other core electrons are frozen, so there are no multiplets, spin–orbit splittings, satellites or widths. The structures were relaxed beforehand in our DFT code's HSE06. The runs have the one k-point (¼, ¼, ¼). The electron leaves the cell, and the hole's periodic images are removed by this study's own solution of Komsa and Pasquarello's model, with the layers' calculated optical permittivities. That leaves a lone hole at its nearest interface, with the thick layer on each side going on for ever, and with any layer of under 8.5 Å between them as it is. No layer has free carriers. The defect has the lowest form that a search found near its site, from starts that were built by rule or proposed by learned potentials. It's named as it was built, and its bonds show what it became. Only a few of the added and near atoms have a hole. Most near ones were picked for a bond to an added atom or for the largest change of their potential in our DFT code, so they aren't typical. Each charge has the spin that a search for lower electronic states found in our DFT code, and keeps it with the hole. Of the charges that stayed at the defect, those given are up to three that HSE06 has lowest as the Fermi level crosses the upper half of the gap of amorphous InGaZnO₄, with the one at its top, and the neutral one of a bare O vacancy. None under −4 was tried, and those over +4 only for some impurities and added protons. The defect's own images are removed by that model too, with static permittivities, and its cell is lined up with the clean stack at the far atoms. Each binding energy is calculated as a difference from the same line in a gas, and put on an absolute scale by the measured O 1s at 539.9 eV in H₂O (as given in Huang, J. Chem. Theory Comput., 20, 7990, 2024). A shift uses no measured value. The valence edge of amorphous InGaZnO₄ is its bulk's, at the layer's middle in the clean stack, in each functional's own bands, and a crystal's includes spin–orbit coupling. Its distance from this cell's last filled level is our DFT code's, with r²SCAN's for PBEsol. A measurement from the Fermi level is higher by that level's height over the edge. Against measurements, this study's HSE06 values (r²SCAN's at metals) were off on average by 0.32 eV (28.4%) in 55 shifts of atoms at interfaces or defects (with the right sign in 50 of the 51 of 0.3 eV or more), 0.33 eV (12.1%) in 16 shifts between layers (with the right sign in 16 of the 16 of 0.3 eV or more) and 0.42 eV (42% of a typical shift of 1 eV) in 38 lines counted from another element's or from a metal's Fermi level. Our marks are 25% with nine right signs in ten for each of the first two groups, and 0.5 eV for the third. By those, the first misses. Without GeO₂'s values, whose miss led us to change Ge's PAW file, the first group was 0.29 eV (26.6%) off, and the first misses. 49 more measured values have no calculated one. A measured peak's assignment to a bonding is itself often inferred, and some were measured on another shell, as Ga's and Ge's 3d. Of the shifts in the first two groups, O's 12 were 0.50 eV (32.1%) off. As a test of the frozen core, HSE06's shifts between gas molecules were set against all-electron ΔSCF in PySCF: O 1s was, on average over 15 shifts, 0.02 eV (1%) off. Each value is one atom's, in one small model, and atoms of one bonding differ by a few tenths of an eV in a glass. The core is frozen but for the hole."], "members": [{"member": "a vacancy of O (built at O123), 1.3 Å into the amorphous InGaZnO₄ from interface 1: O107, 2.6 Å from the defect's centre, with bonds to one In and one Si", "note": "With the defect in charge +2, In30 lies 1.3 Å from its own site in the clean stack; Ga14 lies 1.3 Å from its own site in the clean stack; 6 bonds beyond the defect's own atoms have formed or broken, so the changes include a rearrangement of the stack."}, {"member": "a vacancy of O (built at O123), 1.3 Å into the amorphous InGaZnO₄ from interface 1: O190, 5.4 Å from the defect's centre, with bonds to two Si and one In", "note": "With the defect in charge +2, In30 lies 1.3 Å from its own site in the clean stack; Ga14 lies 1.3 Å from its own site in the clean stack; 6 bonds beyond the defect's own atoms have formed or broken, so the changes include a rearrangement of the stack. Going by the potential at this atom in our DFT code's HSE06, a cell of twice the area would add +0.14 eV to its line.", "HSE06": 1.81, "r²SCAN": 1.75, "PBEsol": 1.65}, {"member": "a vacancy of O (built at O200), 3.2 Å into the amorphous SiO₂ from interface 1: O80, 4.5 Å from the defect's centre, with bonds to three Si", "note": "With the defect in charge +2, Si149 lies 1.7 Å from its own site in the clean stack; 10 bonds beyond the defect's own atoms have formed or broken, so the changes include a rearrangement of the stack. Going by the potential at this atom in our DFT code's HSE06, a cell of twice the area would add +0.22 eV to its line.", "HSE06": 3.25, "r²SCAN": 3.2, "PBEsol": 3.06}]}, {"quantity": "the change that the defect makes in an atom's O 1s binding energy, in eV, with the defect in charge 0", "methods_and_checks": ["XPS binding energies by ΔSCF in VASP 6.6.1, with plane waves to 420 eV and PAW potentials, in the screened hybrid HSE06, the meta-GGA r²SCAN and the GGA PBEsol, each self-consistent. A binding energy is the total energy with one core electron taken from one atom, less the ground state's, with the atoms held. The valence electrons relax about the hole. The hole is spherical and has no spin, and the other core electrons are frozen, so there are no multiplets, spin–orbit splittings, satellites or widths. The structures were relaxed beforehand in our DFT code's HSE06. The runs have the one k-point (¼, ¼, ¼). The electron leaves the cell, and the hole's periodic images are removed by this study's own solution of Komsa and Pasquarello's model, with the layers' calculated optical permittivities. That leaves a lone hole at its nearest interface, with the thick layer on each side going on for ever, and with any layer of under 8.5 Å between them as it is. No layer has free carriers. The defect has the lowest form that a search found near its site, from starts that were built by rule or proposed by learned potentials. It's named as it was built, and its bonds show what it became. Only a few of the added and near atoms have a hole. Most near ones were picked for a bond to an added atom or for the largest change of their potential in our DFT code, so they aren't typical. Each charge has the spin that a search for lower electronic states found in our DFT code, and keeps it with the hole. Of the charges that stayed at the defect, those given are up to three that HSE06 has lowest as the Fermi level crosses the upper half of the gap of amorphous InGaZnO₄, with the one at its top, and the neutral one of a bare O vacancy. None under −4 was tried, and those over +4 only for some impurities and added protons. The defect's own images are removed by that model too, with static permittivities, and its cell is lined up with the clean stack at the far atoms. Each binding energy is calculated as a difference from the same line in a gas, and put on an absolute scale by the measured O 1s at 539.9 eV in H₂O (as given in Huang, J. Chem. Theory Comput., 20, 7990, 2024). A shift uses no measured value. The valence edge of amorphous InGaZnO₄ is its bulk's, at the layer's middle in the clean stack, in each functional's own bands, and a crystal's includes spin–orbit coupling. Its distance from this cell's last filled level is our DFT code's, with r²SCAN's for PBEsol. A measurement from the Fermi level is higher by that level's height over the edge. Against measurements, this study's HSE06 values (r²SCAN's at metals) were off on average by 0.32 eV (28.4%) in 55 shifts of atoms at interfaces or defects (with the right sign in 50 of the 51 of 0.3 eV or more), 0.33 eV (12.1%) in 16 shifts between layers (with the right sign in 16 of the 16 of 0.3 eV or more) and 0.42 eV (42% of a typical shift of 1 eV) in 38 lines counted from another element's or from a metal's Fermi level. Our marks are 25% with nine right signs in ten for each of the first two groups, and 0.5 eV for the third. By those, the first misses. Without GeO₂'s values, whose miss led us to change Ge's PAW file, the first group was 0.29 eV (26.6%) off, and the first misses. 49 more measured values have no calculated one. A measured peak's assignment to a bonding is itself often inferred, and some were measured on another shell, as Ga's and Ge's 3d. Of the shifts in the first two groups, O's 12 were 0.50 eV (32.1%) off. As a test of the frozen core, HSE06's shifts between gas molecules were set against all-electron ΔSCF in PySCF: O 1s was, on average over 15 shifts, 0.02 eV (1%) off. Each value is one atom's, in one small model, and atoms of one bonding differ by a few tenths of an eV in a glass. The core is frozen but for the hole."], "members": [{"member": "a vacancy of O (built at O123), 1.3 Å into the amorphous InGaZnO₄ from interface 1: O107, 2.7 Å from the defect's centre, with bonds to one In and one Si", "note": "With the defect in charge 0, 7 bonds beyond the defect's own atoms have formed or broken, so the changes include a rearrangement of the stack.", "PBEsol": 0.3}, {"member": "a vacancy of O (built at O123), 1.3 Å into the amorphous InGaZnO₄ from interface 1: O190, 5.4 Å from the defect's centre, with bonds to two Si and one In", "note": "With the defect in charge 0, 7 bonds beyond the defect's own atoms have formed or broken, so the changes include a rearrangement of the stack."}, {"member": "a vacancy of O (built at O200), 3.2 Å into the amorphous SiO₂ from interface 1: O80, 4.8 Å from the defect's centre, with bonds to two Si", "HSE06": -0.03, "r²SCAN": -0.02, "PBEsol": -0.02}]}]}